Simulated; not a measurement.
{"formula": "Hf3Ti3In2", "space_group": "Pmmm", "property": "orbital make-up of the electronic states", "method": {"name": "r²SCAN, with Löwdin's projections of the states", "program": "our DFT code", "known_error": "In our tests on 61 crystals, our DFT code and VASP agreed within 0.05 eV on a centre and 1 point on a share nine times in ten, but another choice of orbitals often changes a share by 10 to 60% of itself, and typically moves a centre by 0.1 eV, or by 0.3 for an early metal's d and 0.7 for a metal's p."}, "notes": ["Our DFT code projects the states on free atoms' orbitals, made orthogonal by Löwdin's method, and our own script averages over energy, so counts and shares are approximate.", "A shell's centre is the mean energy of the middle 80% of its filled states, over all its element's atoms, and its marks are the means around their 10% and 90% points. Its count includes its share of the bonds, so a formally empty shell has one too.", "Energies are from the Fermi level, and states are counted down to −17 eV. A shell may have gaps between its marks, so its centre is a mean and needn't be a level. Weight in a distant band can pull a mark far out, and the centre too.", "Densities of states are of both spins, and are converged to about 5%, except beside narrow peaks and in dips. Those at the Fermi level are averaged over about 0.1 eV, so beside a steep edge they take in its tail.", "The rest of the states lies in shells that aren't named, such as most elements' outer s, or in no orbital, as between the atoms. Most metals' empty p shells aren't projected on, so their neighbours' counts and shares take in part of that weight.", "These states are calculated without spin–orbit coupling, which would split Hf 5d and In 5p."], "caution": "The crystal's structure or ground state is in some doubt; see the notes after the results.", "values": {"filled_shells": {"Hf 5d": {"electrons_per_atom": 3.1, "centre_eV": -1.65, "lower_mark_eV": -4.4, "upper_mark_eV": -0.4}, "Ti 3d": {"electrons_per_atom": 2.8, "centre_eV": -1.25, "lower_mark_eV": -3.1, "upper_mark_eV": -0.3}, "In 5s": {"electrons_per_atom": 1.1, "centre_eV": -6.51, "lower_mark_eV": -7.8, "upper_mark_eV": -3.9}, "In 5p": {"electrons_per_atom": 2.6, "centre_eV": -2.68, "lower_mark_eV": -4.9, "upper_mark_eV": -1.2}}, "states_at_the_fermi_level_per_eV_per_atom": 0.7, "mean_states_per_eV_per_atom_in_ranges_from_the_fermi_level": {"−1.5 to 0 eV": 0.92, "−0.3 to 0 eV": 0.69, "0 to 0.3 eV": 0.87, "0 to 1.5 eV": 0.9}, "shares_at_the_fermi_level_percent": {"Ti 3d": 45, "Hf 5d": 39, "In 5p": 6, "the rest": 10}, "states_at_the_fermi_level_per_eV_per_atom_of_its_element": {"Hf 5d": 0.72, "Ti 3d": 0.84, "In 5s": 0.007, "In 5p": 0.16}}, "structure": {"cell": {"a": 4.32, "b": 4.357, "c": 8.493}, "sites": [["Hf", "1a", 0, 0, 0], ["Hf", "2r", 0, 0.5, 0.2601], ["Ti", "1c", 0, 0, 0.5], ["Ti", "1f", 0.5, 0.5, 0], ["Ti", "1h", 0.5, 0.5, 0.5], ["In", "2s", 0.5, 0, 0.2554]], "relaxed_in": "r²SCAN", "starting_structure": "a calculated one from the Alexandria database"}, "ground_state": {"method": "r²SCAN", "program": "our DFT code", "energy_above_hull_meV_per_atom": 18, "magnetic_order": "ferrimagnetic"}, "notes_on_the_results": {"notes": ["Within 1.5 eV of the Fermi level the density of states, per eV and atom and averaged over about 0.1 eV, is highest (1.38) at +0.70 eV. It stays above half of that from −0.13 to +1.08 eV. Within 1.5 eV of the Fermi level it is lowest (0.38) at +1.35 eV.", "The remaining notes are on the crystal's structure and ground state.", "Only some starts reach its moments, and DFT often gives such a metal moments that the real one lacks, so this one's may not be real."]}, "run_times": {"this_property": ["Our DFT code, r²SCAN single point with density of states (8 atoms, 320 k-points, 1,800-point k-mesh for the density of states, spin-polarised): 51 s on 16 vCPUs (AMD EPYC)."]}}